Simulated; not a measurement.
{"formula": "Cu2O", "space_group": "Pn-3m", "property": "point defect", "of": {"defect": "interstitial Li"}, "method": {"name": "HSE06 supercell at one k-point, with the atoms relaxed from where r²SCAN left them after a search in PBEsol, and corrected for its size, with r²SCAN's changes of energy in a larger supercell of 120 atoms", "program": "VASP 6.6.1, with our DFT code for the band gap and the permittivities, and pydefect 0.10.1 for the correction", "known_error": "This sort of defect wasn't checked systematically, but donors' levels deeper than 0.1 eV were 0.3 eV from measured ones on average, and anion vacancies' 0.5 eV; those tests had no larger supercell and no relaxation in the hybrid."}, "notes": ["Charges from +1 to −1 were calculated, in a supercell of 54 atoms whose images lie 9.5 Å apart. There, at one mean-value k-point, away from Γ, VASP relaxed six defect structures with PBEsol, and then, with r²SCAN, the best at each charge that the defect held. A relaxation stops, often at its first step in the second functional, once it is predicted to gain under 4 meV more in the first or 8 meV in the second, and that gain is counted. One that runs out of steps may have up to 50 meV left. The size correction (after Kumagai and Oba) uses a static permittivity of 9.2.", "Only the nearest neighbours are listed, so longer bonds may be left out.", "The remaining notes are on the crystal's structure and ground state.", "r²SCAN binds monovalent Cu in oxides too weakly against divalent Cu and the metal, by about 0.1 eV for each Cu atom in our test against measurement. So it makes Cu₂O unstable against CuO and Cu, though the real one is stable.", "r²SCAN puts Cu's and Ag's filled d levels too high, so such a compound's gap is typically 0.8 to 1.5 eV too narrow, and can close."], "caution": "Some of these results are doubtful; see the notes after them.", "values": {"host_band_gap_eV": 2.03, "stable_charges": null, "transition_levels": [{"charges": "+1/0", "above_valence_band_eV": null, "below_conduction_band_eV": null}]}, "structure": {"origin_choice": 2, "cell": {"a": 4.246}, "sites": [["Cu", "4b", 0, 0, 0], ["O", "2a", 0.25, 0.25, 0.25]], "relaxed_in": "r²SCAN", "starting_structure": "a measured one from the Crystallography Open Database"}, "ground_state": {"method": "r²SCAN", "program": "our DFT code", "energy_above_hull_meV_per_atom": 27, "magnetic_order": "none"}, "notes_on_the_results": {"notes": ["VASP then relaxed the perfect cell and three of the defect's structures in HSE06, on the same lattice. The perfect cell's atoms hardly moved. The valence-band top is the perfect cell's highest level, moved by r²SCAN's step from its k-point to the true top, and the gap of 2.0 eV is HSE06's by our DFT code.", "The study in r²SCAN has these doubts. At a charge of +1 the search missed a lower structure, that of the next charge, so its energy and levels aren't settled. That charge may be the lowest in mid-gap, so the energy there isn't settled. The hybrid started only from its structures, so a level beside a charge of +1 isn't settled here either.", "At a charge of +1 the relaxation missed a lower structure, that of the next charge, so its levels aren't settled.", "A charge of −1 isn't counted, since its last carriers are probably the band's own, which only so small a cell holds near the defect.", "A carrier is widely spread in the hybrid. In so small a cell its exchange with itself and the size correction then make its level too deep, so that isn't settled.", "With r²SCAN, VASP also relaxed the states that are stable or nearly so in a larger supercell, of 120 atoms whose images lie 12.7 Å apart, and corrected them likewise. That changed their energies by −0.03 eV at +1, −0.03 eV at 0 and −0.08 eV at −1. HSE06 wasn't run in that cell, and its energies at those charges are given the same changes.", "As the Fermi level rises through the gap, the defect's charge seems to go from +1 to 0, then −1. (+1/0) isn't settled, and came out 1.50 eV above the valence-band top and 0.53 eV below the conduction-band bottom. (0/−1) isn't settled, and came out 2.01 eV above the valence-band top and 0.02 eV below the conduction-band bottom.", "Counting from the valence-band top, the study from r²SCAN's energies, in the same gap, has (+1/0) at 1.50 eV. Not all of that study's levels are settled.", "At a charge of +1, it has 2 O at 1.85 Å. At a charge of 0, with one unpaired electron and 36% of the atoms' spin on six Cu, it has 4 O at 2.04 to 2.07 Å and 2 Cu at 2.42 Å, and 2 Cu atoms have moved 0.9 to 1.0 Å away from it. At a charge of −1, it has 4 O at 2.01 to 2.06 Å and 2 Cu at 2.43 Å, and 2 Cu atoms have moved 0.9 to 1.0 Å away from it.", "The defect's own relaxation in HSE06 gained 0.08 eV at +1, 0.10 eV at 0 and 0.12 eV at −1. At a charge of 0 and −1 a carrier has a wide orbital, which in so small a cell gains up to 0.19 eV too much by exchange with itself, so it may be bound that much less.", "The following capture's numbers are only for information, and aren't settled, since its level isn't. At a charge of 0 the defect can capture a hole from the valence-band top, which frees 1.50 eV. Its luminescence isn't settled, since with the atoms held the charge of +1 came out below its relaxed state, so these numbers are only for information. The relaxation is −0.05 eV within the cell, and −0.09 eV with the correction for its size, which would put the emission's peak at 1.58 eV."]}, "run_times": {"this_property": ["Our DFT code, r²SCAN single point (6 atoms, 108 k-points): 4 s on 4 vCPUs (AMD EPYC).", "Our DFT code, HSE06 single point (6 atoms, 256 k-points): 11 s on 16 vCPUs (AMD EPYC).", "Our DFT code, r²SCAN single point with band energies (6 atoms, 256 k-points, bands at 4 k-points): 6 s on 4 vCPUs (AMD EPYC).", "Our DFT code, r²SCAN DFPT Γ-point phonons, permittivity and Born charges with their ground state (6 atoms, 500 k-points, 500-point k-mesh for the density and further k-points of its own for the field's response): 13 s on 16 vCPUs (AMD EPYC).", "pydefect, finite-size charge corrections, 12 runs: 2 to 3 s each on 4 vCPUs, summing to 26 s.", "Its runs, timed or not, include those on the perfect crystal, and the semilocal search for the defect's structures."]}}